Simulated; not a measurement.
{"formula": "GdHTe", "space_group": "P-6m2", "property": "band gap", "method": {"name": "HSE06, without phonons or spin–orbit coupling, but for the values that name the coupling", "program": "dft", "known_error": "In our tests on 150 semiconductors to which it gave 1 to 4 eV, HSE06 missed the measured gap by 0.3 eV on average, and was up to about 1 eV too narrow in ionic ones."}, "notes": ["Whether the gap is direct is judged in the zone of the magnetic cell, which is twice as large as the crystal's primitive cell and folds its bands.", "That is with the moments along c, and is only an estimate, since a magnet's band edges may be other states in the two methods.", "The remaining notes are on the crystal's structure and ground state.", "r²SCAN can choose the wrong magnetic order, or give one to a crystal that really has none."], "structure": {"cell": {"a": 4.044, "c": 4.265}, "sites": [["Gd", "1a", 0, 0, 0], ["H", "1c", "1/3", "2/3", 0], ["Te", "1f", "2/3", "1/3", 0.5]], "relaxed_in": "r²SCAN", "starting_structure": "a calculated one, made by putting other elements into a structure from the Materials Project or the Crystallography Open Database and relaxing it with the learned potential PET-OMat"}, "values": {"band_gap_eV": 2.36, "gap_type": "direct", "least_direct_gap_eV": 2.36, "band_gap_with_spin_orbit_eV": 2.25}, "ground_state": {"method": "r²SCAN", "program": "dft", "energy_above_hull_meV_per_atom": 0, "band_gap_eV": 1.97, "band_gap_with_spin_orbit_eV": 1.86, "magnetic_order": "antiferromagnetic"}, "notes_on_the_results": {"notes": ["The gap with spin–orbit coupling is HSE06's, less the 0.11 eV that the coupling takes from the gap in r²SCAN on this structure."]}, "run_times": {"this_property": ["HSE06 single point with band energies (6 atoms, 75 k-points, bands at 8 k-points, spin-polarised): 18 s on 16 vCPUs (AMD EPYC).", "PBEsol+U single point (6 atoms, 32 k-points, spin-polarised): 6 s on 4 vCPUs (AMD EPYC).", "HSE06 single point (6 atoms, 75 k-points, spin-polarised): 11 s on 16 vCPUs (AMD EPYC).", "Together these used 8.1 vCPU-minutes."]}}